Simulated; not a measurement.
{"formula": "KTl3F6", "space_group": "P2_1/c", "property": "refractive index and optical absorption", "method": {"name": "r²SCAN by independent particles, moved to HSE06's gap, without excitons, local fields, phonons or spin–orbit coupling", "program": "dft", "known_error": "In our tests on 54 crystals with direct gaps over 1.2 eV, it missed the refractive index measured below the gap by 3% on average, while Abbe numbers were about a quarter too high, and absorption near the edge was often only half the measured."}, "notes": ["If p, d or f levels of Tl form a band edge, spin–orbit coupling mixes them, which can brighten a weak or forbidden transition, though not one that parity forbids.", "The onsets rest on HSE06's gap, which is too narrow in such halides, and leave out excitons, which lower a real edge and so take back part of that error. In our tests on five, that gap lay from 1.5 eV under the measured edge of absorption to 0.3 above it.", "The remaining notes are on the crystal's structure and ground state.", "The gap of a halide in r²SCAN is typically 25 to 35% too narrow, by our tests."], "structure": {"cell": {"a": 6.236, "b": 6.782, "c": 11.067, "beta": 123.9}, "sites": [["K", "2a", 0, 0, 0], ["Tl", "2d", 0.5, 0, 0.5], ["Tl", "4e", 0.2255, 0.0467, 0.7362], ["F", "4e", 0.1811, 0.1653, 0.4805], ["F", "4e", 0.2505, 0.7442, 0.4349], ["F", "4e", 0.3605, 0.0576, 0.2735]], "relaxed_in": "r²SCAN", "starting_structure": "a calculated one from the Alexandria database"}, "values": {"refractive_index_at_long_wavelengths": 1.71, "electronic_permittivity": 2.91, "refractive_index_at_589_nm": 1.74, "refractive_index_at_589_nm_by_polarisation": {"along b": 1.74, "nearly perpendicular to the ab plane": 1.74, "at 10° from a": 1.75}, "birefringence_at_long_wavelengths": 0.017, "birefringence_at_589_nm": 0.019, "abbe_number": 27, "onset_of_direct_absorption_at_1_per_μm_eV": 4.42, "onset_above_band_gap_eV": 0.12, "onset_of_direct_absorption_at_10_per_μm_eV": 4.57, "direct_absorption_at_589_nm_per_μm": 0, "efficiency_of_an_ideal_solar_cell_0.5_μm_thick_by_direct_absorption_percent": 0.0}, "ground_state": {"method": "r²SCAN", "program": "dft", "energy_above_hull_meV_per_atom": 7, "magnetic_order": "none"}, "notes_on_the_results": {"notes": ["Every transition is moved up by 0.82 eV, which makes the least direct gap 4.30 eV, as in HSE06. That is also its band gap.", "The transition across r²SCAN's least direct gap, at Γ, is forbidden or nearly so: its Kane energy 2|p|²/m is under 0.01 eV. The first transition at that point whose mean Kane energy is 1 eV or more lies 0.29 eV higher.", "The polarisations' onsets lie close together: their spread, from where one reaches 1 per μm to where all do, is 0.06 eV.", "Up to 11 eV, the mean ε₂, smoothed by 0.1 eV, has 6 peaks, of which the lowest in energy and the most prominent are 2.3 at 4.7 eV, 3.9 at 6.7 eV, 3.6 at 7.8 eV and 2.0 at 10.4 eV."]}, "run_times": {"this_property": ["HSE06 single point with band energies (20 atoms, 18 k-points, bands at 8 k-points): 32 s on 16 vCPUs (Intel Xeon).", "r²SCAN single point with independent-particle optics (20 atoms, 54 k-points, 166 bands, k·p interpolation between the k-points): 91 s on 4 vCPUs (Intel Xeon).", "r²SCAN single point with independent-particle optics (20 atoms, 54 k-points, 1 k-point for the optics, 36 empty bands): 42 s on 4 vCPUs (Intel Xeon).", "Together these used 17 vCPU-minutes."]}}